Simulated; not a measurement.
{"formula": "TaNb6Bi", "space_group": "Pm-3", "property": "relaxed structure and formation energy", "method": {"name": "r²SCAN", "program": "our DFT code", "known_error": "On alloys and other crystals with few anions or none in our tests, it missed measured formation enthalpies by 0.05 eV per atom and volumes by 1.5% on average. Its competing phases and elements may have used one too. Put on one zero, their energies agreed within 0.13 meV per atom in nine of ten, but about one magnetic run in fifty ended in another state."}, "notes": ["A learned potential took the relaxation's first steps, and DFT finished it. No distortion of lower symmetry was looked for, except any that an order of spins or orbitals brings, so the crystal may be unstable against one.", "The values with spin–orbit coupling rest on a further run, with no atom moved. All the others leave it out. In our tests on six compounds, our DFT code and VASP differed by 0.01 eV per atom on average in the coupling's effect on the formation energy.", "The hull is built from a list of measured and predicted phases of these elements, in the same method. Most of those were relaxed by a learned potential and then loosely by DFT, which in a few left the potential's cell as it was.", "In our tests the cohesive energies of 22 transition metals missed by 0.4 eV per atom on average, and a compound carries its elements' errors in proportion.", "Without spin–orbit coupling, which lowers free atoms of Tl, Pb, Bi and Po, the cohesive energy is too high.", "The states at the Fermi level are averaged over about 0.1 eV.", "The formation energy is relative to bcc Ta, bcc Nb and rhombohedral Bi.", "Our list of phases has no other structure of this formula, so none was compared."], "structure": {"cell": {"a": 5.321}, "sites": [["Ta", "1a", 0, 0, 0], ["Nb", "6f", 0.2396, 0, 0.5], ["Bi", "1b", 0.5, 0.5, 0.5]], "relaxed_in": "r²SCAN", "before_relaxation": {"source": "a guess, made by putting other elements into another crystal's structure, and relaxing or resizing it with learned potentials", "space_group": "Pm-3", "cell": {"a": 5.338}, "sites": [["Ta", "1a", 0, 0, 0], ["Nb", "6f", 0.2395, 0, 0.5], ["Bi", "1b", 0.5, 0.5, 0.5]]}}, "values": {"formation_energy_eV_per_atom": -0.049, "energy_above_hull_meV_per_atom": 0, "cohesive_energy_eV_per_atom": 6.15, "band_gap_eV": 0.0, "states_at_fermi_level_per_eV_per_atom": 0.48, "unenhanced_sommerfeld_coefficient_mJ_per_K2_per_mol_of_atoms": 1.13, "density_g_per_cm3": 10.44, "volume_Å3_per_atom": 18.83, "magnetic_order": "none", "formation_energy_with_spin_orbit_eV_per_atom": -0.033, "band_gap_with_spin_orbit_eV": 0.0, "states_at_fermi_level_with_spin_orbit_per_eV_per_atom": 0.5, "dimensions_of_bonding": 3, "is_polar": false, "nearest_neighbours_Å": {"Nb–Nb": 2.55, "Ta–Nb": 2.95, "Nb–Bi": 3.0}, "neighbours": {"Ta": "12 Nb at 2.95 Å [distorted icosahedron]", "Nb": "10 Nb (1 at 2.55, 1 at 2.77 and 8 at 3.26 Å), 2 Ta at 2.95 Å and 2 Bi at 3.00 Å", "Bi": "12 Nb at 3.00 Å [icosahedron]"}, "lowest_mixture_of_other_formulas": [{"formula": "TaNb12Bi3", "space_group": "Pmmm", "share_of_atoms": 0.667, "formation_energy_eV_per_atom": -0.05, "structure_is_by_analogy": true}, {"formula": "Ta3Nb13", "space_group": "Amm2", "share_of_atoms": 0.235, "formation_energy_eV_per_atom": -0.003, "structure_is_from": "Alexandria"}, {"formula": "Ta2Nb3", "space_group": "C2/m", "share_of_atoms": 0.098, "formation_energy_eV_per_atom": -0.005, "structure_is_by_analogy": true}], "energy_above_that_mixture_meV_per_atom": -14}, "notes_on_the_results": {"notes": ["The relaxed crystal is itself among the listed phases, one built by analogy with a form of TaNb₆Sn.", "No lower state came from starting with parallel spins."]}, "run_times": {"relaxation_and_ground_state": ["The learned potential PET-MAD, first guess at the structure, which DFT may not use (8 atoms): 10 s on 4 vCPUs (Intel Xeon).", "Our DFT code, r²SCAN single point, 5 runs (8 atoms): from 7 s (250 k-points, light settings) to 12 s (250 k-points, spin-polarised, light settings) on 4 vCPUs (AMD EPYC), summing to 53 s.", "Our DFT code, r²SCAN relaxation (8 atoms, 250 k-points, 5 steps): 13 s on 4 vCPUs (AMD EPYC).", "Our DFT code, r²SCAN single point with band energies (8 atoms, 432 k-points, bands at 98 k-points): 17 s on 4 vCPUs (AMD EPYC).", "Our DFT code, r²SCAN single point with density of states (8 atoms, 128 k-points, 1,024-point k-mesh for the density of states): 11 s on 4 vCPUs (AMD EPYC).", "Our DFT code, r²SCAN+SOC single point with density of states (8 atoms, 128 k-points, 1,024-point k-mesh for the density of states): 11 s on 16 vCPUs (AMD EPYC).", "Together these used 9.9 vCPU-minutes."]}}